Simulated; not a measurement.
{"formula": "Ni2MnSnO6", "space_group": "R3", "property": "band gap", "method": {"name": "HSE06, without phonons or spin–orbit coupling, but for the values that name the coupling", "program": "dft", "known_error": "In our tests on 44 magnetic insulators of 3d metals, HSE06 missed the measured gap, mostly an edge of absorption, by 0.7 eV on average, and was usually too wide."}, "notes": ["The least direct gap is taken within one spin.", "HSE06's band edges were sought on its k-mesh, at points where the ground state's bands lie at or near their edges, and where its own levels pointed to a narrower gap. So a place that symmetry doesn't fix is usually taken from those bands, and is only rough.", "That is with the moments along c, and is only an estimate, since a magnet's band edges may be other states in the two methods.", "Coordinates of k are in the reciprocal axes of the conventional cell.", "The remaining notes are on the crystal's structure and ground state.", "r²SCAN+U can choose the wrong magnetic order, or give one to a crystal that really has none."], "structure": {"cell": {"a": 5.086, "c": 13.675}, "sites": [["Ni", "3a", 0, 0, 0], ["Ni", "3a", 0, 0, 0.4973], ["Mn", "3a", 0, 0, 0.699], ["Sn", "3a", 0, 0, 0.204], ["O", "9b", 0.0331, 0.6931, 0.7674], ["O", "9b", 0.0436, 0.3721, 0.2722]], "relaxed_in": "r²SCAN+U (U = 2.4 eV on Ni and 1.7 eV on Mn)", "starting_structure": "a calculated one from the Alexandria database"}, "values": {"band_gap_eV": 2.38, "gap_type": "indirect", "valence_top_at": "near k = (0.42, 0.13, 0.67)", "conduction_bottom_at": "zone-boundary point k = (0, 0.5, 1)", "least_direct_gap_eV": 2.59, "least_direct_gap_at": "zone-boundary point k = (0, 0.5, 1)", "band_gap_with_spin_orbit_eV": 2.37, "sizes_of_the_largest_moments_within_atomic_spheres_μB": {"Mn": 2.69, "Ni": 1.69}}, "ground_state": {"method": "r²SCAN+U", "program": "dft", "energy_above_hull_meV_per_atom": 64, "band_gap_eV": 1.43, "band_gap_with_spin_orbit_eV": 1.43, "magnetic_order": "ferrimagnetic"}, "notes_on_the_results": {"notes": ["Both edges belong to the majority spin.", "The gap with spin–orbit coupling is HSE06's, less the 0.01 eV that the coupling takes from the gap in r²SCAN+U on this structure."]}, "run_times": {"this_property": ["HSE06 single point with band energies (10 atoms, 4×4×4 k-mesh, bands at 3 k-points, spin-polarised): 32 s on 16 vCPUs (AMD EPYC)."]}}